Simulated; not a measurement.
{"formula": "LiHfNiAl", "space_group": "F-43m", "property": "orbital make-up of the electronic states", "method": {"name": "r²SCAN, with Löwdin's projections of the states", "program": "our DFT code", "known_error": "In our tests on 61 crystals, our DFT code and VASP agreed within 0.05 eV on a centre and 1 point on a share nine times in ten, but another choice of orbitals often changes a share by 10 to 60% of itself, and typically moves a centre by 0.1 eV, or by 0.3 for an early metal's d and 0.7 for a metal's p."}, "notes": ["Our DFT code projects the states on free atoms' orbitals, made orthogonal by Löwdin's method, and our own script averages over energy, so counts and shares are approximate.", "A shell's centre is the mean energy of the middle 80% of its filled states, over all its element's atoms, and its marks are the means around their 10% and 90% points. Its count includes its share of the bonds, so a formally empty shell has one too.", "Energies are from the valence-band top, and states are counted down to −12 eV, or −17 for Hf 5d and Al 3p. A shell may have gaps between its marks, so its centre is a mean and needn't be a level. Weight in a distant band can pull a mark far out, and the centre too.", "The shares of the highest filled and the lowest empty state are means over any states that are degenerate with them. Those within 0.3 eV can differ, since a flatter band nearby can outweigh that state.", "The rest of the states lies in shells that aren't named, such as most elements' outer s, or in no orbital, as between the atoms. Most metals' empty p shells aren't projected on, so their neighbours' counts and shares take in part of that weight.", "These states are calculated without spin–orbit coupling, which would split Hf 5d.", "The remaining notes are on the crystal's structure and ground state.", "In an intermetallic compound, boride, carbide or silicide of a transition metal, the gap in r²SCAN can be too wide as well as too narrow."], "structure": {"cell": {"a": 6.08}, "sites": [["Li", "4a", 0, 0, 0], ["Hf", "4c", 0.25, 0.25, 0.25], ["Ni", "4b", 0.5, 0.5, 0.5], ["Al", "4d", 0.75, 0.75, 0.75]], "relaxed_in": "r²SCAN", "starting_structure": "a calculated one from the Alexandria database"}, "values": {"filled_shells": {"Hf 5d": {"electrons_per_atom": 3.3, "centre_eV": -1.76, "lower_mark_eV": -4.6, "upper_mark_eV": -0.2}, "Ni 3d": {"electrons_per_atom": 8.8, "centre_eV": -1.96, "lower_mark_eV": -2.8, "upper_mark_eV": -1.0}, "Al 3p": {"electrons_per_atom": 2.8, "centre_eV": -2.09, "lower_mark_eV": -4.6, "upper_mark_eV": -0.3}}, "shares_within_0.3_eV_of_the_valence_band_top_percent": {"Hf 5d": 43, "Al 3p": 26, "Ni 3d": 24, "the rest": 7}, "shares_within_0.3_eV_of_the_conduction_band_bottom_percent": {"Hf 5d": 40, "Ni 3d": 38, "Al 3p": 14, "the rest": 9}, "shares_of_the_highest_filled_state_percent": {"Hf 5d": 77, "Al 3p": 13, "Ni 3d": 3, "the rest": 7}, "shares_of_the_lowest_empty_state_percent": {"Ni 3d": 43, "Hf 5d": 36, "Al 3p": 13, "the rest": 9}}, "ground_state": {"method": "r²SCAN", "program": "our DFT code", "energy_above_hull_meV_per_atom": 6, "magnetic_order": "none"}, "run_times": {"this_property": ["Our DFT code, r²SCAN single point with density of states (4 atoms, 8×8×8 k-mesh, 16×16×16 k-mesh for the density of states): 16 s on 4 vCPUs (Intel Xeon)."]}}